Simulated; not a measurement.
{"material": "amorphous Sc₂O₃ on monolayer WS₂", "family": "amorphous insulators on monolayer channels", "design": {"channel": "WS2", "host": "Sc", "guest": null, "share": 0.3, "nitrogen": 0}, "what": "one periodic stack of partly crystallised Sc₂O₃ and monolayer WS₂, with two interfaces", "formula": "Sc46W12H8O73S24", "method": "A stack is periodic, with one perfect trigonal prismatic sheet of 12 formula units between the two faces of a film of the insulator. The film was melted and quenched alone by the learned potential PET-MAD, with every mass set to 25 u, and four hydrogens on each face, which extra anions balance (two H₂O in an oxide). Restraints kept it within 21 Å, the anions apart, and each hydrogen on an anion near its face. That potential, with D3's dispersion, laid the sheet on the film and set the stack's height. Then r²SCAN+rVV10 relaxed its atoms for up to about eight steps at Γ, and r²SCAN at one other k-point lined up the sheet and the film's middle by the potentials at their atoms. The insulator's edges are medians over 6 cells of the glass alone, which PET-MAD quenched and r²SCAN relaxed. They are from PBE0 with 1/ε∞ of exact exchange, in one snapshot of PET-MAD's zero-point and 300 K vibrations. The sheet is cut from the 2H crystal, as r²SCAN+rVV10 relaxes that. Its edges are the free sheet's in HSE06, each moved as spin–orbit coupling moves r²SCAN's. The code is our DFT code, but for the crystal, the spin–orbit shifts and the glass's ε∞, which are VASP's.", "check_against_measurements": {"summary": "This method failed its check, against 20 barriers for holes by photoemission on MoS₂ and WS₂ of one or more layers. A change of insulator was 1.31 eV off (root mean square), where 0.5 was allowed and predicting no change gives 1.28. The values were 1.0 eV off, and the worst, one each of TiO₂ and ZnO, 2.5 eV. Three changes of channel on silica were 0.95 eV off, against 0.57. Six conduction edges by internal photoemission were from 0.4 eV too low to 1.4 eV too high. These figures are from before hydrogen was tethered to the anions in the melt. The channel's gap, which the barrier for electrons subtracts, is unchecked, as are the density, the permittivity and the bonds.", "properties": {}}, "caveats": ["The barriers rest on the dipoles of the film's faces, which the potential and the assumed amount of hydrogen set, and the standard errors leave that out. The potential feels no long-range field, and nothing keeps a film unpolarised. So a stack's barriers are for the film's middle, between faces whose own can differ by 2 eV. An insulator that is grown on a sheet may meet it quite differently, and its screening of the sheet's gap isn't included.", "A stack has a gap if r²SCAN gives it over 0.3 eV at its one k-point. The others are averaged in, and the mean is unsound if they are the majority.", "By our own rule, a cell is partly crystallised if its cations' strongest Bragg peak is over half a perfect crystal's. Glassy ones have 0.15 to 0.4 of it, and some lie between.", "The hybrid's gaps of these glasses can miss those of real films by about 2 eV either way. Silica's is 9.9 eV against a measured 8.9 (Afanas'ev and Stesmans, 2000).", "The quick quench leaves defects in some films, such as molecules of water, or silicon with under four anions."], "this_stack": {"electron_barrier_ev": 2.067, "hole_barrier_ev": 1.62, "r2scan_gap_at_one_k_point_ev": 2.312}, "mean_of_all_stacks": {"electron_barrier_ev": 2.327, "hole_barrier_ev": 1.36, "percent_with_a_gap": 100.0}, "partly_crystallised": true, "strongest_bragg_peak_of_the_cations": 0.57, "closest_pair_across_without_hydrogen": {"atoms": "S–O", "angstrom": 2.8}, "hydrogens_on_no_anion": 0, "oxygens_with_two_or_more_hydrogens": 0, "quench_ps": 13.8, "structure_from_learned_potential": {"lattice_angstrom": [[10.97, 0.0, 0.0], [-5.485, 9.5, 0.0], [0.0, 0.0, 22.311]], "sites_fractional": [["W", 0.1916, 0.7029, 0.0627], ["S", 0.8594, 0.3702, 0.9924], ["S", 0.8578, 0.3666, 0.1333], ["W", 0.3589, 0.0358, 0.0615], ["S", 0.0248, 0.701, 0.9922], ["S", 0.0264, 0.7047, 0.1331], ["W", 0.1925, 0.2028, 0.0614], ["S", 0.8568, 0.8676, 0.9914], ["S", 0.8596, 0.871, 0.1319], ["W", 0.3579, 0.5364, 0.064], ["S", 0.026, 0.2038, 0.9916], ["S", 0.0267, 0.2024, 0.1307], ["W", 0.5245, 0.8702, 0.0625], ["S", 0.1932, 0.5366, 0.9928], ["S", 0.1911, 0.5363, 0.1332], ["W", 0.526, 0.3699, 0.0628], ["S", 0.1919, 0.0352, 0.9913], ["S", 0.1921, 0.0359, 0.1312], ["W", 0.6932, 0.7031, 0.0631], ["S", 0.3598, 0.3728, 0.9939], ["S", 0.358, 0.3681, 0.1329], ["W", 0.859, 0.0355, 0.0608], ["S", 0.5244, 0.7035, 0.9947], ["S", 0.5265, 0.7049, 0.1331], ["W", 0.6923, 0.2034, 0.0619], ["S", 0.3583, 0.8685, 0.992], ["S", 0.3593, 0.8713, 0.1323], ["W", 0.8605, 0.536, 0.0638], ["S", 0.5261, 0.2041, 0.9919], ["S", 0.5247, 0.2026, 0.1316], ["W", 0.0244, 0.8682, 0.0615], ["S", 0.6953, 0.5358, 0.9943], ["S", 0.6922, 0.5361, 0.1333], ["W", 0.0256, 0.3698, 0.0624], ["S", 0.6912, 0.0359, 0.9916], ["S", 0.6918, 0.0364, 0.1303], ["Sc", 0.3284, 0.9509, 0.7515], ["Sc", 0.6678, 0.6514, 0.7003], ["Sc", 0.2577, 0.545, 0.5364], ["O", 0.4515, 0.2422, 0.3113], ["Sc", 0.15, 0.6921, 0.6652], ["O", 0.5289, 0.8624, 0.5254], ["O", 0.8821, 0.7504, 0.8541], ["Sc", 0.5221, 0.3884, 0.6029], ["Sc", 0.0324, 0.7296, 0.8132], ["O", 0.869, 0.0717, 0.4641], ["O", 0.6343, 0.4662, 0.5182], ["Sc", 0.786, 0.5915, 0.449], ["O", 0.9399, 0.1529, 0.6109], ["O", 0.2049, 0.1283, 0.6426], ["O", 0.4171, 0.5714, 0.4674], ["O", 0.3615, 0.6214, 0.8038], ["O", 0.9541, 0.2721, 0.7893], ["Sc", 0.7709, 0.4403, 0.7031], ["Sc", 0.3483, 0.3449, 0.3302], ["O", 0.3527, 0.3255, 0.5476], ["Sc", 0.8895, 0.6851, 0.6004], ["O", 0.4565, 0.4702, 0.6733], ["O", 0.4437, 0.632, 0.591], ["O", 0.0359, 0.0494, 0.8501], ["O", 0.5562, 0.2965, 0.6867], ["Sc", 0.386, 0.4638, 0.8366], ["O", 0.7464, 0.3613, 0.804], ["O", 0.2542, 0.7008, 0.4641], ["O", 0.7241, 0.7432, 0.4524], ["O", 0.0483, 0.9934, 0.4007], ["Sc", 0.706, 0.5669, 0.8262], ["Sc", 0.7361, 0.0526, 0.5378], ["Sc", 0.622, 0.3158, 0.3674], ["Sc", 0.923, 0.9194, 0.485], ["Sc", 0.3021, 0.5193, 0.6803], ["O", 0.571, 0.0845, 0.2386], ["Sc", 0.9572, 0.5001, 0.358], ["O", 0.6607, 0.7197, 0.7868], ["O", 0.3604, 0.2531, 0.8755], ["O", 0.2322, 0.8889, 0.8372], ["O", 0.239, 0.8822, 0.2698], ["Sc", 0.9602, 0.3559, 0.6281], ["O", 0.1621, 0.6448, 0.3278], ["O", 0.366, 0.9783, 0.6566], ["Sc", 0.2553, 0.0776, 0.4427], ["Sc", 0.4633, 0.8183, 0.6213], ["O", 0.9933, 0.8811, 0.2825], ["O", 0.1057, 0.32, 0.4978], ["O", 0.019, 0.555, 0.8326], ["O", 0.1737, 0.4119, 0.6111], ["Sc", 0.4303, 0.0474, 0.2991], ["O", 0.0737, 0.4271, 0.4011], ["Sc", 0.8074, 0.9638, 0.6501], ["O", 0.6482, 0.0121, 0.6222], ["Sc", 0.1272, 0.4816, 0.796], ["Sc", 0.5311, 0.8079, 0.7679], ["Sc", 0.287, 0.6112, 0.3908], ["Sc", 0.9257, 0.999, 0.3106], ["O", 0.0477, 0.5249, 0.5348], ["O", 0.118, 0.8076, 0.7297], ["Sc", 0.7489, 0.1803, 0.2801], ["O", 0.7334, 0.871, 0.3438], ["O", 0.1198, 0.0535, 0.5196], ["O", 0.3536, 0.7412, 0.7015], ["Sc", 0.0733, 0.19, 0.7841], ["O", 0.7939, 0.3763, 0.3082], ["Sc", 0.7075, 0.0167, 0.3962], ["O", 0.8065, 0.2714, 0.5511], ["O", 0.881, 0.1575, 0.3539], ["Sc", 0.633, 0.2625, 0.5041], ["O", 0.1361, 0.227, 0.3098], ["O", 0.4787, 0.229, 0.4444], ["O", 0.2591, 0.7137, 0.5879], ["Sc", 0.0918, 0.8463, 0.3442], ["Sc", 0.8394, 0.8994, 0.816], ["O", 0.8645, 0.0908, 0.2436], ["Sc", 0.1391, 0.2206, 0.5716], ["O", 0.5384, 0.0324, 0.7499], ["O", 0.6153, 0.8029, 0.6857], ["Sc", 0.4462, 0.3991, 0.4678], ["O", 0.7967, 0.4001, 0.4355], ["Sc", 0.5744, 0.1308, 0.6583], ["O", 0.5091, 0.193, 0.5784], ["O", 0.1027, 0.8335, 0.6098], ["O", 0.2552, 0.0923, 0.7635], ["Sc", 0.7465, 0.1725, 0.779], ["O", 0.7785, 0.8826, 0.5587], ["O", 0.1742, 0.3601, 0.8603], ["Sc", 0.2867, 0.0391, 0.5863], ["Sc", 0.0584, 0.2212, 0.4108], ["O", 0.2918, 0.951, 0.5064], ["O", 0.2454, 0.3594, 0.7505], ["Sc", 0.5849, 0.7199, 0.5227], ["O", 0.8688, 0.815, 0.6586], ["O", 0.8167, 0.6122, 0.7493], ["O", 0.7066, 0.5426, 0.6363], ["O", 0.9371, 0.7274, 0.5107], ["O", 0.6016, 0.4934, 0.3904], ["O", 0.9399, 0.5438, 0.6417], ["O", 0.9447, 0.0116, 0.7344], ["O", 0.6094, 0.1146, 0.3524], ["O", 0.5193, 0.4302, 0.7867], ["O", 0.2961, 0.9596, 0.3849], ["O", 0.9428, 0.6653, 0.3852], ["O", 0.7091, 0.9779, 0.8124], ["Sc", 0.0729, 0.949, 0.6881], ["O", 0.2723, 0.273, 0.4119], ["Sc", 0.3897, 0.2953, 0.7273], ["O", 0.3967, 0.5448, 0.3379], ["Sc", 0.4224, 0.9068, 0.4546], ["O", 0.7878, 0.2611, 0.6906], ["Sc", 0.9511, 0.3694, 0.4838], ["Sc", 0.2151, 0.0542, 0.8584], ["O", 0.4917, 0.8111, 0.3953], ["O", 0.5595, 0.5564, 0.8897], ["O", 0.6276, 0.0861, 0.4692], ["O", 0.109, 0.5021, 0.7065], ["Sc", 0.1384, 0.7409, 0.5238], ["Sc", 0.5902, 0.6894, 0.3776], ["H", 0.8363, 0.0448, 0.2053], ["H", 0.2022, 0.7111, 0.2944], ["H", 0.1916, 0.8816, 0.2334], ["H", 0.0958, 0.2607, 0.2802], ["H", 0.4548, 0.2769, 0.8854], ["H", 0.1249, 0.326, 0.8977], ["H", 0.5793, 0.6339, 0.9159], ["H", 0.8446, 0.4178, 0.8186]]}, "structure_after_r2scan": {"lattice_angstrom": [[10.97, 0.0, 0.0], [-5.485, 9.5, 0.0], [0.0, 0.0, 22.311]], "sites_fractional": [["W", 0.2231, 0.7443, 0.0593], ["S", 0.8902, 0.4114, 0.9891], ["S", 0.8893, 0.409, 0.1303], ["W", 0.39, 0.077, 0.059], ["S", 0.0559, 0.7424, 0.9888], ["S", 0.0572, 0.7452, 0.13], ["W", 0.2217, 0.2431, 0.0596], ["S", 0.8879, 0.9099, 0.9886], ["S", 0.8897, 0.91, 0.1293], ["W", 0.3882, 0.5764, 0.0601], ["S", 0.0552, 0.2435, 0.9894], ["S", 0.0557, 0.2436, 0.1296], ["W", 0.5551, 0.9113, 0.0592], ["S", 0.2231, 0.5778, 0.9891], ["S", 0.2221, 0.5775, 0.1303], ["W", 0.5558, 0.4101, 0.0599], ["S", 0.2225, 0.0767, 0.9883], ["S", 0.2224, 0.0757, 0.1292], ["W", 0.7232, 0.7435, 0.0597], ["S", 0.3873, 0.4087, 0.9907], ["S", 0.3884, 0.4093, 0.1305], ["W", 0.8885, 0.0768, 0.0589], ["S", 0.5554, 0.7441, 0.9903], ["S", 0.5561, 0.7446, 0.1299], ["W", 0.7224, 0.2444, 0.059], ["S", 0.3891, 0.9102, 0.9884], ["S", 0.3895, 0.9109, 0.1297], ["W", 0.8908, 0.5772, 0.0605], ["S", 0.5563, 0.2449, 0.9885], ["S", 0.5556, 0.2432, 0.1299], ["W", 0.0553, 0.9094, 0.0587], ["S", 0.7263, 0.5765, 0.9908], ["S", 0.7228, 0.5769, 0.1306], ["W", 0.0564, 0.4108, 0.0594], ["S", 0.722, 0.0777, 0.9883], ["S", 0.7208, 0.0774, 0.1284], ["Sc", 0.3279, 0.9354, 0.7482], ["Sc", 0.6831, 0.6596, 0.7119], ["Sc", 0.2456, 0.5338, 0.5375], ["O", 0.4308, 0.2167, 0.313], ["Sc", 0.1416, 0.6775, 0.6687], ["O", 0.5152, 0.8328, 0.5289], ["O", 0.8966, 0.7721, 0.8592], ["Sc", 0.5183, 0.3692, 0.606], ["Sc", 0.0339, 0.7308, 0.8154], ["O", 0.8514, 0.0459, 0.4649], ["O", 0.6184, 0.452, 0.5202], ["Sc", 0.7676, 0.5698, 0.4496], ["O", 0.9144, 0.1331, 0.6047], ["O", 0.1481, 0.0907, 0.6343], ["O", 0.4006, 0.5452, 0.475], ["O", 0.3733, 0.6456, 0.8058], ["O", 0.9685, 0.272, 0.7907], ["Sc", 0.7697, 0.4364, 0.7108], ["Sc", 0.3332, 0.3251, 0.3331], ["O", 0.334, 0.2658, 0.5476], ["Sc", 0.8729, 0.669, 0.6031], ["O", 0.3921, 0.3798, 0.6643], ["O", 0.4312, 0.6037, 0.5989], ["O", 0.0515, 0.0828, 0.8484], ["O", 0.5645, 0.2915, 0.6939], ["Sc", 0.3952, 0.4876, 0.8303], ["O", 0.7472, 0.3547, 0.8055], ["O", 0.2359, 0.6767, 0.4683], ["O", 0.7042, 0.7192, 0.4534], ["O", 0.0288, 0.968, 0.3976], ["Sc", 0.7194, 0.5974, 0.8328], ["Sc", 0.7253, 0.0319, 0.5398], ["Sc", 0.6021, 0.2918, 0.3677], ["Sc", 0.9047, 0.8939, 0.4836], ["Sc", 0.2906, 0.4828, 0.674], ["O", 0.5556, 0.0657, 0.2392], ["Sc", 0.9362, 0.4788, 0.3562], ["O", 0.6794, 0.7458, 0.7958], ["O", 0.395, 0.2648, 0.8447], ["O", 0.2337, 0.8992, 0.8364], ["O", 0.2236, 0.8619, 0.2693], ["Sc", 0.9418, 0.3443, 0.6218], ["O", 0.1415, 0.6299, 0.3278], ["O", 0.3473, 0.0088, 0.6637], ["Sc", 0.2389, 0.0545, 0.4421], ["Sc", 0.4588, 0.7976, 0.625], ["O", 0.9772, 0.8591, 0.2814], ["O", 0.09, 0.3045, 0.4947], ["O", 0.0177, 0.554, 0.8334], ["O", 0.1528, 0.3861, 0.6082], ["Sc", 0.4136, 0.0238, 0.3004], ["O", 0.0556, 0.4113, 0.3997], ["Sc", 0.8023, 0.9515, 0.6511], ["O", 0.6344, 0.9949, 0.6243], ["Sc", 0.1288, 0.4797, 0.7988], ["Sc", 0.539, 0.8247, 0.7713], ["Sc", 0.2641, 0.5933, 0.3903], ["Sc", 0.9106, 0.9756, 0.3127], ["O", 0.0335, 0.507, 0.5405], ["O", 0.1156, 0.7953, 0.7319], ["Sc", 0.7325, 0.1557, 0.2818], ["O", 0.7149, 0.8497, 0.345], ["O", 0.0983, 0.0299, 0.5139], ["O", 0.3556, 0.7774, 0.7056], ["Sc", 0.0802, 0.1823, 0.7696], ["O", 0.7732, 0.3506, 0.3077], ["Sc", 0.6902, 0.9945, 0.3981], ["O", 0.7962, 0.2558, 0.5482], ["O", 0.8636, 0.1364, 0.356], ["Sc", 0.6198, 0.2398, 0.5039], ["O", 0.1202, 0.207, 0.3134], ["O", 0.4657, 0.2064, 0.4447], ["O", 0.2542, 0.6979, 0.5921], ["Sc", 0.074, 0.8224, 0.3443], ["Sc", 0.8499, 0.9247, 0.8244], ["O", 0.8632, 0.082, 0.2453], ["Sc", 0.1131, 0.1955, 0.5675], ["O", 0.5437, 0.0322, 0.7509], ["O", 0.6075, 0.7897, 0.6898], ["Sc", 0.4268, 0.3716, 0.4707], ["O", 0.7791, 0.3801, 0.4354], ["Sc", 0.5692, 0.1215, 0.6625], ["O", 0.513, 0.1826, 0.5818], ["O", 0.0888, 0.8091, 0.6112], ["O", 0.2283, 0.0898, 0.759], ["Sc", 0.7576, 0.1765, 0.7806], ["O", 0.7662, 0.8573, 0.5613], ["O", 0.2032, 0.4066, 0.8727], ["Sc", 0.2816, 0.0511, 0.5842], ["Sc", 0.0411, 0.2001, 0.4112], ["O", 0.2812, 0.9358, 0.5101], ["O", 0.2585, 0.37, 0.7578], ["Sc", 0.5743, 0.6913, 0.5273], ["O", 0.8643, 0.8033, 0.6625], ["O", 0.8326, 0.6182, 0.758], ["O", 0.6883, 0.5373, 0.6446], ["O", 0.9208, 0.704, 0.5118], ["O", 0.5762, 0.467, 0.3916], ["O", 0.9252, 0.5296, 0.6457], ["O", 0.9273, 0.0006, 0.7347], ["O", 0.5913, 0.0903, 0.3537], ["O", 0.5483, 0.4866, 0.7717], ["O", 0.2769, 0.9324, 0.3867], ["O", 0.9196, 0.6421, 0.3842], ["O", 0.712, 0.9915, 0.8202], ["Sc", 0.0692, 0.9326, 0.6885], ["O", 0.2557, 0.2492, 0.4137], ["Sc", 0.4063, 0.2926, 0.7389], ["O", 0.374, 0.5235, 0.3418], ["Sc", 0.4072, 0.8819, 0.46], ["O", 0.7887, 0.2559, 0.691], ["Sc", 0.9417, 0.3621, 0.4826], ["Sc", 0.2227, 0.0669, 0.8514], ["O", 0.4715, 0.786, 0.3983], ["O", 0.556, 0.5499, 0.8915], ["O", 0.6097, 0.0601, 0.4718], ["O", 0.1235, 0.5017, 0.7073], ["Sc", 0.1258, 0.7294, 0.5303], ["Sc", 0.5695, 0.6672, 0.3794], ["H", 0.8512, 0.0453, 0.2053], ["H", 0.1834, 0.6971, 0.2945], ["H", 0.1708, 0.8628, 0.235], ["H", 0.0737, 0.2333, 0.2835], ["H", 0.4831, 0.2946, 0.8652], ["H", 0.1356, 0.3087, 0.8789], ["H", 0.57, 0.63, 0.9152], ["H", 0.8421, 0.4197, 0.8221]]}, "definitions": "The barrier for holes is the channel's valence edge less the insulator's, and that for electrons is the insulator's conduction edge less the channel's. By our own rule, the glass's valence edge passes over one filled level for every 20 anions, which in oxides usually puts it 0.2 to 0.7 eV under the highest, and with nitrogen can put it further. Its conduction edge passes over up to as many empty levels that are spread over fewer than ten atoms.", "run_times": ["r²SCAN and HSE06 on the channel in our DFT code, 2 runs (3 to 12 atoms): 22 to 28 s each on 16 vCPUs (AMD EPYC, Intel Xeon).", "melt, quench and vibrations of the glass with PET-MAD, 6 runs (105 atoms): 959 to 2,937 s each on 4 vCPUs (AMD EPYC, Intel Xeon).", "r²SCAN relaxation of the glass in our DFT code, 6 runs (105 atoms): 75 to 466 s each on 16 vCPUs (AMD EPYC, Intel Xeon).", "levels of the glass in our DFT code, once with HSE06 and twice with dielectric-dependent PBE0, 6 runs (105 atoms): 253 to 497 s each on 16 vCPUs (AMD EPYC).", "melt and quench of the film with PET-MAD, 16 runs (127 atoms): 1,315 to 2,535 s each on 4 vCPUs (AMD EPYC, Intel Xeon).", "relaxation of the sheet on the film with PET-MAD and D3, 16 runs (163 atoms): 338 to 581 s each on 4 vCPUs (AMD EPYC).", "r²SCAN+rVV10 relaxation of the stack in our DFT code, 16 runs (163 atoms): 59 to 122 s each on 16 vCPUs (AMD EPYC, Intel Xeon)."]}